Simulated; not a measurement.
{"formula": "Hf2PdAu6", "space_group": "C2/m", "property": "orbital make-up of the electronic states", "method": {"name": "r²SCAN, with Löwdin's projections of the states", "program": "our DFT code", "known_error": "In our tests on 61 crystals, our DFT code and VASP agreed within 0.05 eV on a centre and 1 point on a share nine times in ten, but another choice of orbitals often changes a share by 10 to 60% of itself, and typically moves a centre by 0.1 eV, or by 0.3 for an early metal's d and 0.7 for a metal's p."}, "notes": ["Our DFT code projects the states on free atoms' orbitals, made orthogonal by Löwdin's method, and our own script averages over energy, so counts and shares are approximate.", "A shell's centre is the mean energy of the middle 80% of its filled states, over all its element's atoms, and its marks are the means around their 10% and 90% points. Its count includes its share of the bonds, so a formally empty shell has one too.", "Energies are from the Fermi level, and states are counted down to −12 eV, or −17 for Hf 5d. A shell may have gaps between its marks, so its centre is a mean and needn't be a level. Weight in a distant band can pull a mark far out, and the centre too.", "Densities of states are of both spins, and are converged to about 5%, except beside narrow peaks and in dips. Those at the Fermi level are averaged over about 0.1 eV, so beside a steep edge they take in its tail.", "The rest of the states lies in shells that aren't named, such as most elements' outer s, or in no orbital, as between the atoms. Most metals' empty p shells aren't projected on, so their neighbours' counts and shares take in part of that weight.", "These states are calculated without spin–orbit coupling, which would split Au 5d and Hf 5d."], "structure": {"cell": {"a": 13.065, "b": 3.865, "c": 6.901, "beta": 113.13}, "sites": [["Hf", "4i", 0.4393, 0, 0.6783], ["Pd", "2a", 0, 0, 0], ["Au", "4i", 0.1047, 0, 0.6677], ["Au", "4i", 0.2221, 0, 0.3317], ["Au", "4i", 0.3408, 0, 0.0022]], "relaxed_in": "r²SCAN", "starting_structure": "a calculated one from the Alexandria database"}, "values": {"filled_shells": {"Hf 5d": {"electrons_per_atom": 3.0, "centre_eV": -3.54, "lower_mark_eV": -6.8, "upper_mark_eV": -0.5}, "Pd 4d": {"electrons_per_atom": 9.3, "centre_eV": -3.68, "lower_mark_eV": -5.9, "upper_mark_eV": -2.2}, "Au 5d": {"electrons_per_atom": 9.6, "centre_eV": -5.15, "lower_mark_eV": -6.8, "upper_mark_eV": -3.2}}, "states_at_the_fermi_level_per_eV_per_atom": 0.37, "mean_states_per_eV_per_atom_in_ranges_from_the_fermi_level": {"−1.5 to 0 eV": 0.35, "−0.3 to 0 eV": 0.35, "0 to 0.3 eV": 0.42, "0 to 1.5 eV": 0.57}, "shares_at_the_fermi_level_percent": {"Hf 5d": 45, "Au 5d": 16, "Pd 4d": 5, "the rest": 35}, "states_at_the_fermi_level_per_eV_per_atom_of_its_element": {"Hf 5d": 0.74, "Pd 4d": 0.16, "Au 5d": 0.086}}, "ground_state": {"method": "r²SCAN", "program": "our DFT code", "energy_above_hull_meV_per_atom": 87, "magnetic_order": "none"}, "notes_on_the_results": {"notes": ["Within 1.5 eV of the Fermi level the density of states, per eV and atom and averaged over about 0.1 eV, is highest (0.76) at +1.40 eV. Within 1.5 eV of the Fermi level it is lowest (0.31) at −0.90 eV."]}, "run_times": {"this_property": ["Our DFT code, r²SCAN single point with density of states (9 atoms, 600 k-points, 3,564-point k-mesh for the density of states): 3.4 min on 16 vCPUs (Intel Xeon)."]}}